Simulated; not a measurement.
{"material": "amorphous SiO₂/largely crystalline HfO₂ with an oxide layer of 50% Li and 50% Lu", "family": "dipole layers between amorphous silica and largely crystalline hafnia", "design": {"dopant": "Li", "codopant": "Lu", "share": 50}, "added_cations_1e14_per_cm2": {"Li": 3.63, "Lu": 3.63}, "method": "Learned potentials made this structure. NEP89 quenched the two films, and PET-MAD relaxed them, and then, with every mass set to 25 u, melted the middle of the stack at 5000 K, held it at 3200 K for 4.5 ps, cooled it to 1400 K in 9 ps and then to 100 K, and relaxed it. r²SCAN at 500 eV (PAW, Γ point, dipole correction) then relaxed it for up to 12 steps, towards 0.12 eV/Å. Atoms tagged 0 stayed where the potentials put them, and those tagged 2 moved as one body. The undoped stacks' and crystalline oxides' values were calculated beforehand in the DFT code, with the same PAW files. A threshold shift is the vacuum step of a blank, which is the same stack with a layer of HfO₂, less this stack's.", "check_against_measurements": "This method missed its check: for six elements, differences between mean shifts were 0.32 V off, where 0.25 was allowed and predicting no change gives 0.44. That supports a large change's direction, and not its size. The other quantities are unchecked. No measured shift was compared for Li. No measured shift was compared for Lu.", "limits": "There is no silicon channel, gate metal or fixed charge, and the layer was put at the interface by hand. The potentials have no explicit long-range electrostatics. PET-MAD's energies favour large dipoles more than r²SCAN's do, so it probably exaggerates differences between layers. The slab's free faces can set its gap. The melt's height is fixed by an assumed volume for each oxide, which the added thickness mostly repeats.", "note": "This is one small glass. Its step scatters from glass to glass by 0.6 to 1.2 V, depending on the layer, so only the mean of many is a prediction. A state's shares are as the DFT code divides it among the atoms, and another division would give other shares.", "zero_of_the_shifts": "The blank only adds HfO₂ to HfO₂, which should shift nothing, yet its vacuum step lies 0.26 ± 0.05 V from that of the stack with no layer, for an unknown cause. So the zero of these shifts is unsure by about that much, and those from the blank were mostly more negative than the measured ones.", "threshold_shift_of_all_cells_V": {"mean": -0.632, "standard_error": 0.084, "cells": 128, "mean_from_the_stack_with_no_layer": -0.367}, "r2SCAN": {"vacuum_step_hafnia_less_silica_eV": -0.849, "slab_gap_eV": 4.023, "highest_filled_state_shares": {"O": 0.88, "Si": 0.01, "Hf": 0.01, "Lu": 0.08, "Li": 0.02}, "lowest_empty_state_shares": {"O": 0.4, "Si": 0.0, "Hf": 0.59, "Lu": 0.0, "Li": 0.0}, "threshold_shift_V": 0.302, "largest_force_left_eV_per_angstrom": 0.133, "dopants": {"Li": {"effective_coordination_number": 2.8, "oxygen_bond_angstrom": 1.929, "share_of_its_oxygens_on_Si": 0.67, "share_of_its_oxygens_on_Hf": 0.42}, "Lu": {"effective_coordination_number": 4.54, "oxygen_bond_angstrom": 2.184, "share_of_its_oxygens_on_Si": 0.4, "share_of_its_oxygens_on_Hf": 0.6}}, "Si_O_Si_bridges": 43, "oxygens_on_one_Si": 10, "O_O_bonds": 0}, "structure_from_the_learned_potentials": {"cell_angstrom": [10.5, 10.5, 28.0], "elements": "O O Si Si O O O O O Si O O O Si Si Si O O Si O Si O O Si O Si O Si O O O O O O O Si Si O Si O Si Si Si O O O Si Si O Si O O O O Si O O Si O O O O O O Si O O O O O Si O Hf O O O O Hf Hf Hf O O O O O Hf O Hf O Hf O O O O Hf Hf O O Hf O O O Hf Hf Hf O O O O Hf O O Hf O O Hf Hf O O O O O O O O Hf O Hf O O O O Hf O O O Hf Hf O Hf O O Hf O O Lu Lu O O Li Li O O O O Li Lu Lu Li O", "tags": "0101110001010011111010110011101101100000001000010100000110111011010100112212122211112121211122221212111212221122211211221221111211121221222112121111111111111111", "positions_angstrom": [[4.548, 9.423, 6.069], [9.877, 3.508, 9.103], [1.286, 8.733, 8.678], [0.55, 2.482, 9.58], [6.955, 3.679, 15.596], [4.075, 0.066, 10.03], [8.358, 1.677, 8.239], [8.595, 7.397, 7.533], [8.01, 4.345, 7.344], [4.685, 6.407, 10.022], [7.079, 8.586, 5.58], [0.036, 1.382, 10.634], [4.397, 6.359, 8.456], [4.321, 5.8, 6.96], [7.853, 8.815, 14.853], [4.782, 9.41, 11.019], [9.207, 9.804, 11.588], [7.771, 7.413, 12.012], [9.324, 6.246, 14.908], [0.946, 1.65, 8.221], [9.374, 7.207, 8.921], [2.76, 8.645, 7.991], [6.03, 1.547, 9.497], [7.748, 3.742, 14.123], [8.089, 6.135, 5.353], [7.242, 4.876, 6.0], [7.288, 9.39, 13.411], [4.386, 1.584, 9.523], [8.033, 10.264, 15.579], [6.336, 0.711, 5.097], [4.407, 7.927, 10.463], [3.744, 5.277, 10.676], [6.229, 2.314, 7.137], [8.292, 8.162, 9.767], [2.704, 4.008, 12.659], [0.662, 1.818, 6.61], [0.393, 9.435, 6.003], [3.767, 2.085, 8.071], [6.037, 2.273, 5.539], [2.039, 2.406, 6.035], [8.977, 3.139, 7.808], [6.831, 1.205, 8.137], [0.23, 10.378, 11.244], [0.237, 0.528, 5.704], [6.647, 10.227, 7.516], [4.456, 2.57, 5.398], [3.451, 2.866, 6.654], [7.773, 9.075, 11.87], [1.895, 8.942, 5.562], [2.998, 3.872, 11.12], [9.952, 2.892, 6.526], [6.951, 3.549, 5.028], [3.434, 4.455, 6.936], [9.718, 8.455, 5.41], [8.378, 7.651, 5.945], [4.13, 2.69, 10.711], [1.743, 3.412, 10.176], [3.227, 8.516, 6.417], [6.435, 9.598, 11.039], [0.213, 5.81, 14.328], [1.387, 0.131, 15.505], [3.613, 6.975, 6.089], [9.035, 2.806, 14.149], [8.109, 5.387, 14.144], [6.135, 9.835, 6.019], [8.9, 5.897, 9.828], [0.512, 7.299, 8.855], [9.264, 7.945, 14.643], [0.296, 9.447, 7.616], [5.799, 5.492, 6.393], [7.707, 6.777, 10.538], [1.069, 9.486, 10.102], [1.427, 0.147, 21.443], [5.262, 8.902, 20.964], [8.852, 8.886, 17.448], [0.058, 0.151, 22.916], [1.173, 7.194, 19.322], [9.264, 1.897, 22.543], [1.426, 7.147, 21.442], [9.264, 8.896, 22.546], [6.505, 5.425, 17.423], [9.158, 3.877, 18.71], [6.358, 0.266, 19.318], [9.066, 6.016, 16.54], [5.307, 7.15, 22.922], [7.608, 7.267, 17.603], [8.118, 0.147, 22.971], [5.127, 5.374, 18.908], [2.539, 1.897, 21.159], [0.007, 5.48, 18.819], [1.139, 3.637, 19.287], [6.222, 1.865, 17.268], [0.059, 7.15, 22.916], [8.118, 3.648, 22.97], [4.011, 8.896, 22.547], [6.675, 7.148, 21.448], [1.263, 3.373, 15.49], [0.011, 5.403, 20.958], [2.265, 0.104, 17.508], [7.787, 1.898, 21.159], [3.796, 0.161, 19.101], [9.116, 0.226, 19.079], [7.522, 3.544, 17.535], [1.426, 3.648, 21.442], [4.893, 8.916, 18.821], [8.118, 7.146, 22.972], [5.307, 0.149, 22.92], [7.787, 5.398, 21.159], [0.976, 1.84, 17.436], [4.899, 1.837, 18.849], [7.789, 8.897, 21.16], [5.307, 3.649, 22.922], [4.011, 5.397, 22.548], [0.994, 8.779, 17.271], [4.29, 1.017, 14.302], [4.012, 1.896, 22.549], [7.685, 0.116, 17.61], [6.365, 7.168, 19.342], [0.012, 8.902, 20.959], [5.261, 5.402, 20.964], [3.918, 3.762, 18.714], [0.058, 3.649, 22.914], [2.866, 3.648, 22.97], [6.345, 9.011, 17.536], [3.555, 1.75, 17.125], [10.165, 1.995, 18.895], [6.424, 3.565, 19.286], [6.676, 0.146, 21.448], [8.85, 1.921, 17.144], [9.128, 6.984, 19.018], [3.706, 4.194, 15.874], [2.866, 0.147, 22.97], [2.412, 7.303, 17.147], [0.011, 1.902, 20.957], [2.54, 8.898, 21.156], [1.136, 0.051, 19.265], [9.263, 5.397, 22.544], [6.675, 3.648, 21.448], [5.26, 1.903, 20.964], [2.32, 3.506, 17.249], [3.564, 9.064, 17.191], [2.866, 7.147, 22.969], [10.257, 8.838, 18.897], [2.539, 5.398, 21.157], [6.495, 3.37, 13.191], [2.736, 10.246, 13.845], [2.115, 5.043, 14.437], [2.685, 7.0, 15.288], [1.116, 10.46, 12.564], [5.898, 3.072, 11.565], [0.158, 9.016, 15.575], [4.239, 9.521, 12.504], [6.971, 7.647, 15.556], [1.466, 5.434, 17.371], [6.272, 6.077, 10.285], [6.471, 5.825, 15.278], [4.988, 2.58, 15.4], [10.396, 1.835, 15.415], [5.61, 10.433, 13.519], [3.948, 6.935, 18.496]]}, "structure_after_r2SCAN": {"cell_angstrom": [10.5, 10.5, 28.0], "elements": "O O Si Si O O O O O Si O O O Si Si Si O O Si O Si O O Si O Si O Si O O O O O O O Si Si O Si O Si Si Si O O O Si Si O Si O O O O Si O O Si O O O O O O Si O O O O O Si O Hf O O O O Hf Hf Hf O O O O O Hf O Hf O Hf O O O O Hf Hf O O Hf O O O Hf Hf Hf O O O O Hf O O Hf O O Hf Hf O O O O O O O O Hf O Hf O O O O Hf O O O Hf Hf O Hf O O Hf O O Lu Lu O O Li Li O O O O Li Lu Lu Li O", "tags": "0101110001010011111010110011101101100000001000010100000110111011010100112212122211112121211122221212111212221122211211221221111211121221222112121111111111111111", "positions_angstrom": [[4.548, 9.423, 6.069], [9.872, 3.482, 9.118], [1.286, 8.733, 8.678], [0.6, 2.507, 9.586], [6.751, 4.044, 15.312], [4.061, 0.107, 9.98], [8.358, 1.677, 8.239], [8.595, 7.397, 7.533], [8.01, 4.345, 7.344], [4.689, 6.477, 10.017], [7.079, 8.586, 5.58], [0.251, 1.422, 10.723], [4.397, 6.359, 8.456], [4.321, 5.8, 6.96], [7.763, 9.192, 14.689], [4.787, 9.477, 10.973], [9.227, 9.929, 11.477], [7.759, 7.573, 11.994], [9.271, 6.649, 14.79], [0.946, 1.65, 8.221], [9.38, 7.221, 8.923], [2.76, 8.645, 7.991], [6.033, 1.614, 9.493], [7.656, 4.153, 13.897], [8.089, 6.135, 5.353], [7.242, 4.876, 6.0], [7.254, 9.688, 13.21], [4.382, 1.628, 9.525], [7.865, 10.668, 15.369], [6.336, 0.711, 5.097], [4.363, 7.984, 10.464], [3.774, 5.337, 10.681], [6.229, 2.314, 7.137], [8.332, 8.22, 9.746], [2.642, 4.124, 12.619], [0.662, 1.818, 6.61], [0.393, 9.435, 6.003], [3.767, 2.085, 8.071], [6.037, 2.273, 5.539], [2.039, 2.406, 6.035], [8.977, 3.139, 7.808], [6.831, 1.205, 8.137], [0.316, 10.368, 11.265], [0.237, 0.528, 5.704], [6.647, 10.227, 7.516], [4.456, 2.57, 5.398], [3.451, 2.866, 6.654], [7.778, 9.223, 11.725], [1.895, 8.942, 5.562], [3.008, 3.944, 11.09], [9.952, 2.892, 6.526], [6.951, 3.549, 5.028], [3.434, 4.455, 6.936], [9.718, 8.455, 5.41], [8.378, 7.651, 5.945], [4.133, 2.746, 10.703], [1.782, 3.508, 10.093], [3.227, 8.516, 6.417], [6.433, 9.647, 10.847], [0.166, 6.252, 14.185], [1.305, 0.573, 15.337], [3.613, 6.975, 6.089], [8.95, 3.226, 13.986], [8.059, 5.784, 14.058], [6.135, 9.835, 6.019], [8.892, 5.942, 9.865], [0.512, 7.299, 8.855], [9.187, 8.341, 14.536], [0.296, 9.447, 7.616], [5.799, 5.492, 6.393], [7.716, 6.862, 10.555], [1.1, 9.494, 10.084], [1.235, 0.625, 21.22], [5.07, 9.379, 20.741], [8.695, 9.34, 17.246], [-0.134, 0.629, 22.693], [1.005, 7.658, 19.095], [9.072, 2.374, 22.321], [1.234, 7.625, 21.219], [9.072, 9.373, 22.323], [6.374, 5.874, 17.18], [8.98, 4.346, 18.467], [6.185, 0.723, 19.094], [9.024, 6.428, 16.435], [5.115, 7.628, 22.699], [7.461, 7.717, 17.428], [7.927, 0.624, 22.749], [4.978, 5.843, 18.673], [2.347, 2.375, 20.937], [-0.173, 5.971, 18.546], [0.963, 4.151, 19.044], [6.05, 2.308, 17.054], [-0.133, 7.628, 22.694], [7.926, 4.125, 22.748], [3.819, 9.373, 22.324], [6.483, 7.625, 21.225], [1.172, 3.849, 15.284], [-0.181, 5.881, 20.736], [2.106, 0.6, 17.314], [7.595, 2.375, 20.937], [3.634, 0.638, 18.89], [8.942, 0.704, 18.855], [7.35, 3.985, 17.276], [1.234, 4.125, 21.22], [4.74, 9.394, 18.596], [7.926, 7.624, 22.75], [5.115, 0.627, 22.698], [7.596, 5.876, 20.936], [0.824, 2.334, 17.24], [4.739, 2.313, 18.65], [7.597, 9.374, 20.937], [5.115, 4.127, 22.699], [3.819, 5.874, 22.325], [0.838, 9.24, 17.072], [4.243, 1.08, 14.376], [3.82, 2.374, 22.326], [7.524, 0.574, 17.383], [6.192, 7.626, 19.122], [-0.18, 9.379, 20.737], [5.069, 5.88, 20.742], [3.756, 4.247, 18.518], [-0.134, 4.126, 22.692], [2.674, 4.126, 22.748], [6.192, 9.455, 17.319], [3.39, 2.252, 16.938], [9.98, 2.481, 18.672], [6.265, 4.03, 19.05], [6.484, 0.624, 21.226], [8.694, 2.373, 16.916], [8.958, 7.467, 18.85], [3.582, 4.695, 15.686], [2.675, 0.624, 22.748], [2.268, 7.814, 16.896], [-0.181, 2.38, 20.735], [2.348, 9.375, 20.933], [0.962, 0.528, 19.051], [9.071, 5.875, 22.322], [6.483, 4.125, 21.225], [5.068, 2.38, 20.741], [2.165, 4.01, 17.072], [3.412, 9.567, 16.962], [2.674, 7.625, 22.747], [10.095, 9.315, 18.687], [2.347, 5.875, 20.935], [6.557, 3.842, 12.788], [2.774, 10.026, 13.986], [2.075, 5.466, 14.226], [2.545, 7.79, 14.963], [1.155, 10.242, 12.606], [6.065, 3.188, 11.239], [0.024, 9.51, 15.367], [4.303, 9.657, 12.47], [6.866, 8.033, 15.382], [1.351, 5.952, 17.106], [6.28, 6.189, 10.269], [6.364, 6.203, 15.107], [4.746, 2.874, 15.223], [10.346, 2.273, 15.201], [5.561, 10.683, 13.453], [3.808, 7.405, 18.218]]}, "run_times": ["melt and quench of 2 cells with the learned potential PET-MAD, 64 runs (160 atoms): 1,886 to 5,383 s each on 4 vCPUs (AMD EPYC, Intel Xeon).", "r²SCAN relaxation, 128 runs (160 atoms): 102 to 1,441 s each on 16 vCPUs (AMD EPYC, Intel Xeon).", "HSE06 single point, 4 runs (160 atoms): 375 to 519 s each on 16 vCPUs (AMD EPYC)."]}